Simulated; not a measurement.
{"formula": "Fe(SO4)(OH)", "space_group": "C2/c", "property": "lattice thermal conductivity", "of": {"temperature_K": 300}, "method": {"name": "harmonic phonons by finite displacements in r²SCAN+U", "program": "Our DFT code for the forces and phonopy 4.13 for the interpolation, with our own scripts for the force constants and sums", "known_error": "In our tests of r²SCAN, 11 of 136 crystals with a measured structure had an imaginary mode, and in 7 crystals whose lowest mode was at 20i to 73i cm⁻¹, VASP's lay within 9 cm⁻¹ of it."}, "notes": ["Wavevectors q are in the reciprocal axes of the conventional cell.", "The remaining notes are on the crystal's structure and ground state.", "In our tests on oxides, the gap in r²SCAN with a U missed measured ones by 0.5 eV on average, and was about as often too wide as too narrow.", "r²SCAN+U can choose the wrong magnetic order, or give one to a crystal that really has none."], "values": {"conductivity_W_per_m_K": null}, "structure": {"cell": {"a": 7.431, "b": 7.178, "c": 7.372, "beta": 119.78}, "sites": [["Fe", "4a", 0, 0, 0], ["H", "4e", 0, 0.2289, 0.25], ["S", "4e", 0, 0.6166, 0.25], ["O", "4e", 0, 0.0938, 0.25], ["O", "8f", 0.0026, 0.2657, 0.9159], ["O", "8f", 0.1818, 0.4929, 0.3398]], "relaxed_in": "r²SCAN+U (U = 2.5 eV on Fe)", "starting_structure": "a calculated one from the Open Quantum Materials Database"}, "ground_state": {"method": "r²SCAN+U", "program": "our DFT code", "energy_above_hull_meV_per_atom": 0, "magnetic_order": "antiferromagnetic"}, "notes_on_the_results": {"notes": ["No conductivity was calculated, since the Boltzmann equation needs every phonon to be real.", "There are imaginary modes at 6 of the 6 wavevectors that were calculated. The lowest calculated mode is 157i cm⁻¹ at q = (1/2, 1/2, 1/2). It has 67% of its kinetic energy on H and 31% on O. H moves furthest. So the crystal would distort at 0 K, unless zero-point motion prevents it. Heat can make such a structure stable, which harmonic phonons can't show."]}, "run_times": {"this_property": ["Our DFT code, r²SCAN+U single point, 122 runs (spin-polarised): from 11 s (32 atoms, 4×4×4 k-mesh) to 55 s (64 atoms, 32 k-points) on 16 vCPUs (AMD EPYC), summing to 62 min.", "Our DFT code, PBEsol+U single point (32 atoms, 36 k-points, spin-polarised): 19 s on 4 vCPUs (AMD EPYC).", "Our DFT code, PBEsol+U single point (32 atoms, 120 k-points, spin-polarised): 14 s on 16 vCPUs (AMD EPYC).", "Our DFT code, PBEsol+U relaxation (32 atoms, 36 k-points, spin-polarised, 6 steps): 15 s on 16 vCPUs (AMD EPYC).", "Our DFT code, PBEsol+U single point with band energies, 2 runs (32 atoms, 120 k-points, spin-polarised): 20 s (bands at 32 k-points) and 29 s (bands at 76 k-points) on 16 vCPUs (AMD EPYC).", "Our DFT code, PBEsol+U DFPT permittivity and Born charges with their ground state (32 atoms, 48 k-points, further k-points of its own for the field's response, spin-polarised): 57 s on 16 vCPUs (AMD EPYC).", "phonopy, phonon spectrum and thermal properties from given force constants (16 atoms): 8 s on 4 vCPUs (AMD EPYC).", "phonopy, phonon density of states from given force constants (16 atoms): 4 s on 4 vCPUs (AMD EPYC).", "Together these used 17 vCPU-hours."]}}